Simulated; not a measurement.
{"defect": "Sn in place of In", "passivant": "F", "place": "0.3 Å into the amorphous In₂O₃ from interface 1, amorphous In₂O₃ under amorphous HfO₂", "stack": "amorphous HfO₂ on amorphous In₂O₃", "series": ["F beside Sn on the In site of amorphous In₂O₃ in a stack of amorphous HfO₂ on amorphous In₂O₃, by its depth at interface 1, amorphous In₂O₃ under amorphous HfO₂"], "model": "The clean cell has 250 atoms and is 11.0 × 11.0 Å in the plane. It repeats 14 Å of amorphous In₂O₃ and 12 Å of amorphous HfO₂, with no vacuum. The periodic stack has 14 Å of amorphous In₂O₃ and 12 Å of amorphous HfO₂, with two abrupt interfaces and no hydrogen. Both glasses were melted and quenched together, with walls to keep their cations from mixing, on the learned potential NEP89, and then annealed on the learned potential PET-MAD, while a restraint kept the layers from polarising along the normal. This one was chosen from 8 that r²SCAN relaxed, by their energies, gaps, built-in fields and odd coordinations. r²SCAN aged it by keeping whichever of 420 local disturbances lowered it without ordering the glass further, and relaxed its atoms and its period at a fixed area. It is one model of many possible local structures.", "method": "Plane-wave PAW DFT in our DFT code, with waves that fade out about a cutoff of 510 eV and end at 561, the one k-point (¼, ¼, ¼) and 0.01 eV of Gaussian smearing. The meta-GGA r²SCAN and the screened hybrid HSE06 each relaxed all the atoms, at a fixed lattice. The learned potential PET-MAD, which knows no charge, relaxed 46 starts of the bare defect and 88 with the passivant, and proposed their forms. Rough neutral single points, and then the relaxed states' orbitals, suggested which charges could be stable with the Fermi level between about -0.3 and 3.6 eV on HSE06's scale below. No charge past ±4 was tried, nor past ±2 in a cell that differs from the clean one only by an O atom or an added H. r²SCAN relaxed the likeliest forms, and any that were built by rule, with the charge +1 or 0 when bare and +2, +1 or 0 with the passivant. In each charge that the bare defect or the passivated one held, it also relaxed any new form among the lowest two that another learned potential found from those forms and 32 or more distortions. For the bare and the passivated defect that search had two rounds, whose starts and forms are counted together, repeats included. The second had more and other distortions, and handed up to twice as many forms to r²SCAN. HSE06 relaxed the lowest of them, and further starts. Each charge's lowest state was then solved again with a free spin and a search for lower electronic states. A charge counts only if it stays at the defect, and its periodic images are removed by this study's own solution of Komsa and Pasquarello's model for layered dielectrics. The single points are only of the charges that HSE06 holds. So small a cell can't show a shallow level. A layer's band edges are calculated apart, in the same functional on a k-mesh, and lined up by the potential at its inner atoms. They are the bulk material's, and lack a thin layer's confinement, though a monolayer's are those of the lone sheet. A crystal's have r²SCAN's shift from spin–orbit coupling, which nothing else has, and a glass's lie in the tails of its bands. No energy has vibrations or temperature.", "known_errors": "Against 10 measured activation energies of H₂'s reaction with dangling bonds and of the H's loss, with zero-point terms, HSE06 was 0.35 eV off on average (16% of their size). That missed our marks, but beat predicting no change between like cases. The others' mean misses were: HISS 0.36 eV (17%), r²SCAN 0.39 eV (18%). At the Si and Ge of a channel, its barriers counted from H₂ in the gas were on average 0.33 eV too low (21%), and its energies to free an H atom 0.48 eV too high (18%). Some of the measured barriers count from H₂ dissolved in the oxide, which could move that first error by 0.1 eV (6%) either way. Those are all in Si, SiGe, SiC or SiO₂, and no other material's, passivant's or step's energy was checked. r²SCAN's anharmonic X–H stretches were on average 2.6% from 12 measured ones, some of them on free surfaces. That failed our check, as it did no better between like cases than predicting no change. Against 10 measured levels of dangling bonds at Si and SiC under SiO₂, HSE06 was 0.58 eV off on average (28% of the gap). That failed our check, as it did no better between like cases than predicting no change. On Si its +1/0 levels were on average 0.31 eV too low (28%), and its 0/−1 levels 0.13 eV too high (12%). On SiC those of a C adatom over a second-layer C, which may not be the measured centre, were 2.01 eV too high (62%). Against 46 measured levels of main-group defects in bulk crystals, placed in the middle of such stacks' channels, HSE06 gave a value for 43, and was 0.13 eV off on average (7% of the gap). That missed our marks, but beat predicting no change between like cases. Against 24 measured levels of transition metals placed likewise, HSE06 was 0.18 eV off on average (13% of the gap). That passed our check. Against 9 measured levels in insulators, which are less surely assigned, HSE06 gave a value for 7, and was 0.54 eV off on average (8% of the insulator's calculated gap), mostly too low. That missed our marks, but beat predicting no change between like cases. Against 36 measured valence offsets at insulators, HSE06 was 0.73 eV off on average (36% of their size), mostly too low. That missed our marks, but beat predicting no change between like cases. HSE06's isotropic hyperfine couplings were a median of 22% from 9 measured ones. That missed our marks, but beat predicting no change between like cases. A 4×4 k-mesh moved r²SCAN's formation energies of seven defects by up to 0.03 eV (about 1%) in a stack on Si that is 12 Å wide, and a Si vacancy's by 0.18 eV (about 5%) in one of 11 Å. The search for forms had one round unless the method says two, and it can miss a lower one, above all in a glass. After one round, a harder search put some charge over 0.1 eV lower in r²SCAN in 18 of 70 random defects, by 0.55 eV on average (19% of those formation energies) and up to 1.3. After two, a third round did so in 8 of 50 others, by 0.47 eV on average (23% of those formation energies) and up to 1.0. A state with fewer than two unpaired electrons had our DFT code's light search for lower electronic states, and its standard one lowered none of 180 such states. In 139 defects, VASP's r²SCAN levels on the same structures differed by 0.02 eV on average (0.8% of the first layer's HSE06 gap). In 73 cases drawn at random, a wider search from another seed found a passivated form over 0.1 eV lower in r²SCAN for 21, by up to 3.44 eV (74% of its binding energy). In 69 cases, VASP's r²SCAN binding energy on the same structures differed by 0.03 eV on average (0.5%).", "notes": ["No binding energy is given at the valence edge in HSE06, HISS and r²SCAN. There the passivated cell alone has put two holes into a further bond between the stack's own O atoms, as the oxides of Hf and In can by themselves, so that gain would pass for the passivant's doing. The two cells' effects on the gap may differ for the same reason.", "The lone interstitial: In HSE06's charge −1 it brings the new bonds In3–F251, In5–F251, In12–F251, In28–O125 and In51–O61. Charge +1 is lower in part of the gap, with holes in a new bond between two of the stack's anions beside the F. At the valence edge only the ion is used, since such a glass can trap holes in that way by itself.", "Bare: None of the other charges that were tried gave HSE06 a deep level in that range. This cell can't show a shallow level.", "With the passivant: In HSE06 these atoms have left their sites in the clean stack, by up to 1.8 Å: in charge +2, O90. The energies and levels of such a charge include that rearrangement.", "With the passivant: In charge 0 the atoms ended in different forms in HSE06 and r²SCAN, so part of their difference is one of structure.", "With the passivant: In HSE06's charge +2 the stack's own anions have bonded to each other (O90–O126), which takes two holes. A level that makes such a bond may be the stack's own, and the search reaches it beside only some defects.", "With the passivant: A level within about 1 eV of an edge of amorphous In₂O₃ may be that of a carrier which the glass traps by itself, beside the defect.", "With the passivant: In charge 0 it lies 1.4 Å into the amorphous In₂O₃ from interface 1, amorphous In₂O₃ under amorphous HfO₂.", "The interstitial F that some binding energies count from isn't at the named place in every charge. In HSE06 its charge −1 lies 3.2 Å into the amorphous In₂O₃."], "conventions": "Edges, levels and orbitals count from each functional's own valence edge of amorphous In₂O₃, where that layer comes nearest to the bare defect, though a lone interstitial inside that layer counts from the edge at its own place. A built-in field makes that edge vary with depth, which moves any energy that changes the charge. A binding energy is what it takes to remove the passivant, and a reaction energy is negative where passivation gives energy off. An energy at an edge or at mid-gap has the Fermi level there in amorphous In₂O₃, and each defect in its lowest held charge. Atoms keep their numbers in the clean stack, added ones follow those, and z runs across the layers. Each near atom is at its periodic image nearest the defect, so a bond may cross the cell's edge. An IAO charge is an atom's charge in our DFT code's intrinsic atomic orbitals.", "band_edges_eV": {"HSE06": {"amorphous In₂O₃": {"valence": 0.0, "conduction": 2.04}, "amorphous HfO₂": {"valence": -0.29, "conduction": 5.26}}, "HISS": {"amorphous In₂O₃": {"valence": 0.0, "conduction": 2.96}, "amorphous HfO₂": {"valence": -0.32, "conduction": 6.04}}, "TASK": {"amorphous In₂O₃": {"valence": 0.0, "conduction": 2.02}, "amorphous HfO₂": {"valence": -0.29, "conduction": 5.02}}, "r²SCAN": {"amorphous In₂O₃": {"valence": 0.0, "conduction": 1.12}, "amorphous HfO₂": {"valence": -0.29, "conduction": 4.15}}}, "binding_energy_eV": {"against a free F atom": {"with both in charge +1": {"HSE06": 2.05, "HISS": 2.11, "r²SCAN": 2.48}, "at mid-gap": {"HSE06": 2.53, "HISS": 2.61, "r²SCAN": 2.85}, "at the conduction edge": {"HSE06": 3.3, "HISS": 4.03, "r²SCAN": 3.41}}, "against interstitial F, as found at one place 5.8 Å into the amorphous In₂O₃": {"at mid-gap, with that as the fluoride ion": {"r²SCAN": -0.02}, "at the conduction edge, with that as the fluoride ion": {"HSE06": 0.07, "r²SCAN": -0.02}, "at mid-gap, with that in its lowest charge, which in HSE06 is +1": {"r²SCAN": -0.02}}}, "reaction_energy_at_mid-gap_eV": {"exchanging atoms with F₂ molecules": {"r²SCAN": -1.99}, "from HF, giving off 1/2 H₂": {"r²SCAN": 0.83}}, "effect on the gap of amorphous In₂O₃": {"bare, it has the charge +1 across the gap, as a fixed charge or an ionised donor; with the passivant, it has a deep level in the gap": ["HSE06", "HISS", "TASK", "r²SCAN"]}, "lowest_held_charges_as_the_Fermi_level_rises_through_that_gap": {"bare": {"HSE06": ["+1"], "HISS": ["+1"], "TASK": ["+1"], "r²SCAN": ["+1"]}, "passivated": {"HSE06": ["+2", "0"], "HISS": ["+2", "0"], "TASK": ["+2", "0"], "r²SCAN": ["+2", "0"]}}, "charge_transition_levels_eV": {"bare": "No deep level was found.", "passivated": {"+2/+1, which are never the lowest together in HSE06": {"HSE06": 1.5, "HISS": 1.98, "TASK": 0.54, "r²SCAN": 0.49}, "+2/0": {"HSE06": 1.14, "HISS": 1.51, "TASK": 0.4, "r²SCAN": 0.34}, "+1/0, which are never the lowest together in HSE06": {"HSE06": 0.79, "HISS": 1.04, "TASK": 0.25, "r²SCAN": 0.19}}}, "agreement_of_the_functionals": {"spread_of_the_binding_energy_at_mid-gap": "0.32 eV, or 13% of HSE06's binding energy", "all_give_the_reaction_with_the_elements_one_sign": true}, "bare_at_mid-gap_in_HSE06": [{"charge": "+1", "net_spin_moment_mu_B": 0, "atoms": [{"atom": "Sn251", "bonds_angstrom": {"O60": 1.983, "O185": 1.985, "O84": 1.999, "O56": 2.01, "O174": 2.038}, "iao_charge": 1.73}], "new_bonds_angstrom": {"O56–Sn251": 2.01, "O60–Sn251": 1.98, "O84–Sn251": 2.0, "O174–Sn251": 2.04, "O185–Sn251": 1.98}, "largest_move_of_a_host_atom_angstrom": {"within 5 Å": 0.23, "beyond": 0.18}, "included_correction_for_periodic_images_eV": 0.04}], "passivated_in_HSE06": [{"charge": "+2", "net_spin_moment_mu_B": 0, "atoms": [{"atom": "Sn251", "bonds_angstrom": {"O84": 1.985, "O185": 1.99, "O60": 2.024, "O56": 2.034, "O174": 2.077, "F252": 2.154}, "iao_charge": 1.76}, {"atom": "F252", "bonds_angstrom": {"Sn251": 2.154, "In1": 2.344, "Hf146": 2.6}, "bond_angles_degrees": [81.0, 90.3, 145.5], "iao_charge": -0.55}, {"atom": "In1", "bonds_angstrom": {"O57": 2.051, "O70": 2.132, "O91": 2.176, "O225": 2.289, "F252": 2.344}, "iao_charge": 1.26, "iao_charge_in_the_clean_stack": 1.2}, {"atom": "O90", "bonds_angstrom": {"O126": 1.441, "Hf146": 2.08, "In38": 2.242}, "bond_angles_degrees": [72.8, 130.8, 150.8], "iao_charge": -0.4, "iao_charge_in_the_clean_stack": -0.81}, {"atom": "In2", "bonds_angstrom": {"O67": 2.108, "O223": 2.111, "O54": 2.119, "O122": 2.277, "O73": 2.339, "O216": 2.372}, "iao_charge": 1.26, "iao_charge_in_the_clean_stack": 1.25}, {"atom": "O79", "bonds_angstrom": {"In8": 2.126, "In48": 2.145, "In4": 2.189}, "bond_angles_degrees": [104.1, 106.2, 119.5], "iao_charge": -0.81, "iao_charge_in_the_clean_stack": -0.79}, {"atom": "In24", "bonds_angstrom": {"O107": 2.047, "O202": 2.129, "O84": 2.185, "O68": 2.211, "O61": 2.306}, "iao_charge": 1.22, "iao_charge_in_the_clean_stack": 1.22}, {"atom": "O174", "bonds_angstrom": {"Sn251": 2.077, "Hf166": 2.111, "Hf147": 2.194}, "bond_angles_degrees": [98.5, 105.1, 118.8], "iao_charge": -0.82, "iao_charge_in_the_clean_stack": -0.8}], "new_bonds_angstrom": {"In1–F252": 2.34, "In2–O216": 2.37, "O56–Sn251": 2.03, "O60–Sn251": 2.02, "O84–Sn251": 1.99, "O90–O126": 1.44, "Hf146–F252": 2.6, "O174–Sn251": 2.08, "O185–Sn251": 1.99, "Sn251–F252": 2.15}, "broken_bonds_angstrom": {"In1–O90": 2.96, "In2–O79": 2.79, "In24–O174": 2.75, "O129–Hf131": 3.01}, "largest_move_of_a_host_atom_angstrom": {"within 5 Å": 1.76, "beyond": 0.34}, "included_correction_for_periodic_images_eV": 0.16, "near_atoms_angstrom": {"Sn251": [-0.35, -0.41, 0.92], "F252": [0.88, 0.9, -0.27], "O84": [-1.59, -0.84, -0.57], "O60": [-1.26, 1.35, 1.28], "O185": [0.67, -2.08, 0.54], "O56": [0.98, 0.33, 2.26], "O115": [-1.32, 1.68, -2.1], "O174": [-1.55, -1.76, 1.96], "Hf146": [0.59, 2.41, 1.82], "In47": [-0.85, -2.87, -0.94], "O217": [1.9, -1.18, -2.38], "In7": [-1.84, -0.3, -2.76], "In18": [-2.3, 2.42, -0.3], "In1": [0.9, 2.79, -1.65], "O91": [-0.18, 3.41, 0.13], "In31": [2.77, -0.73, 2.06], "In24": [-3.56, -0.77, 0.37], "O90": [2.43, 2.67, 0.88], "Hf147": [-0.01, -3.23, 2.48], "O68": [-3.56, 0.15, 2.39], "O202": [-4.11, 1.19, -0.25], "O61": [-3.79, -1.06, -1.9], "O70": [2.01, 2.04, -3.31], "Hf166": [-2.38, -1.16, 3.8], "O126": [2.05, 3.94, 1.45], "In38": [4.42, 1.88, 0.23], "O57": [-0.14, 4.3, -2.57], "In8": [-1.8, 3.4, -3.38], "O225": [2.14, 4.67, -1.22], "O107": [-4.73, -2.45, 0.37], "In4": [0.82, 1.49, -5.21], "O79": [-0.77, 2.99, -5.2], "In48": [0.22, 4.81, -5.75], "O223": [-3.84, 2.38, -6.61], "In2": [-2.32, 3.58, -7.45], "O122": [-0.12, 3.34, -7.97], "O67": [-1.31, 5.39, -7.06], "O54": [-2.27, 1.87, -8.69], "O73": [-4.19, 4.99, -7.35], "O216": [-2.31, 4.57, -9.6]}}, {"charge": "+1", "net_spin_moment_mu_B": 1, "atoms": [{"atom": "Sn251", "bonds_angstrom": {"O84": 1.989, "O185": 1.999, "O60": 2.021, "O56": 2.022, "F252": 2.063, "O174": 2.125}, "iao_charge": 1.77}, {"atom": "F252", "bonds_angstrom": {"Sn251": 2.063, "In1": 2.351}, "bond_angles_degrees": [144.2], "iao_charge": -0.55}, {"atom": "O90", "bonds_angstrom": {"In38": 2.113, "Hf146": 2.158, "In1": 2.231}, "bond_angles_degrees": [101.1, 117.7, 141.1], "iao_charge": -0.58, "iao_charge_in_the_clean_stack": -0.81}, {"atom": "O126", "bonds_angstrom": {"Hf146": 2.019, "Hf156": 2.136, "In17": 2.248}, "bond_angles_degrees": [101.0, 104.2, 138.1], "iao_charge": -0.62, "iao_charge_in_the_clean_stack": -0.77}, {"atom": "In1", "bonds_angstrom": {"O57": 2.053, "O70": 2.185, "O91": 2.22, "O90": 2.231, "O225": 2.259, "F252": 2.351}, "iao_charge": 1.26, "iao_charge_in_the_clean_stack": 1.2}, {"atom": "O115", "bonds_angstrom": {"In7": 2.088, "In8": 2.14, "In18": 2.141}, "bond_angles_degrees": [97.8, 122.8, 126.2], "iao_charge": -0.82, "iao_charge_in_the_clean_stack": -0.81}, {"atom": "In24", "bonds_angstrom": {"O107": 2.043, "O202": 2.105, "O84": 2.154, "O68": 2.227, "O61": 2.361}, "iao_charge": 1.22, "iao_charge_in_the_clean_stack": 1.22}, {"atom": "O174", "bonds_angstrom": {"Hf166": 2.097, "Sn251": 2.125, "Hf147": 2.18}, "bond_angles_degrees": [97.2, 105.7, 120.1], "iao_charge": -0.82, "iao_charge_in_the_clean_stack": -0.8}], "new_bonds_angstrom": {"In1–F252": 2.35, "O56–Sn251": 2.02, "O60–Sn251": 2.02, "O84–Sn251": 1.99, "O174–Sn251": 2.12, "O185–Sn251": 2.0, "Sn251–F252": 2.06}, "broken_bonds_angstrom": {"In1–O115": 2.95, "In24–O174": 2.72}, "largest_move_of_a_host_atom_angstrom": {"within 5 Å": 1.12, "beyond": 0.26}, "hirshfeld_spins": {"O90": 0.54, "O126": 0.38}, "hyperfine_couplings_MHz": [{"atom": "O90", "isotope": "O-17", "isotropic": -69.1, "principal_values": [-255.6, 23.6, 24.7]}, {"atom": "O126", "isotope": "O-17", "isotropic": -70.1, "principal_values": [-204.8, -3.0, -2.5]}, {"atom": "F252", "isotope": "F-19", "isotropic": 39.9, "principal_values": [4.2, 5.3, 110.3]}, {"atom": "O203", "isotope": "O-17", "isotropic": -9.9, "principal_values": [-25.1, -2.3, -2.1]}], "included_correction_for_periodic_images_eV": 0.01}, {"charge": "0", "net_spin_moment_mu_B": 0, "atoms": [{"atom": "Sn251", "bonds_angstrom": {"O84": 2.002, "O185": 2.012, "O56": 2.015, "O60": 2.019, "F252": 2.038, "O174": 2.133}, "iao_charge": 1.78}, {"atom": "F252", "bonds_angstrom": {"Sn251": 2.038, "In1": 2.406}, "bond_angles_degrees": [134.9], "iao_charge": -0.55}, {"atom": "In1", "bonds_angstrom": {"O57": 2.052, "O90": 2.09, "O70": 2.212, "O91": 2.243, "O225": 2.36, "F252": 2.406}, "iao_charge": 1.25, "iao_charge_in_the_clean_stack": 1.2}, {"atom": "O115", "bonds_angstrom": {"In7": 2.073, "In8": 2.134, "In18": 2.139}, "bond_angles_degrees": [97.6, 121.7, 128.9], "iao_charge": -0.81, "iao_charge_in_the_clean_stack": -0.81}, {"atom": "In24", "bonds_angstrom": {"O107": 2.034, "O202": 2.073, "O84": 2.113, "O68": 2.205, "O61": 2.42}, "iao_charge": 1.21, "iao_charge_in_the_clean_stack": 1.22}, {"atom": "O174", "bonds_angstrom": {"Hf166": 2.089, "Sn251": 2.133, "Hf147": 2.15}, "bond_angles_degrees": [98.4, 118.5, 121.2], "iao_charge": -0.84, "iao_charge_in_the_clean_stack": -0.8}, {"atom": "O129", "bonds_angstrom": {"Hf169": 2.014, "Hf131": 2.118, "Hf166": 2.13}, "bond_angles_degrees": [105.4, 106.4, 120.2], "iao_charge": -0.76, "iao_charge_in_the_clean_stack": -0.78}, {"atom": "Hf147", "bonds_angstrom": {"O203": 1.982, "O190": 2.009, "O174": 2.15, "O201": 2.164, "O185": 2.218, "O102": 2.251}, "iao_charge": 1.62, "iao_charge_in_the_clean_stack": 1.64}], "new_bonds_angstrom": {"In1–F252": 2.41, "O56–Sn251": 2.02, "O60–Sn251": 2.02, "O84–Sn251": 2.0, "O174–Sn251": 2.13, "O185–Sn251": 2.01, "Sn251–F252": 2.04}, "broken_bonds_angstrom": {"In1–O115": 2.88, "In24–O174": 2.98, "O129–Hf147": 3.06}, "largest_move_of_a_host_atom_angstrom": {"within 5 Å": 0.77, "beyond": 0.25}, "included_correction_for_periodic_images_eV": -0.01}], "higher_forms_with_the_passivant": {"charge +1": {"r²SCAN": [{"eV_higher": 0.37, "net_spin_moment_mu_B": 1, "new_bonds_angstrom": {"O56–Sn251": 2.07, "O60–Sn251": 2.06, "O84–Sn251": 2.03, "O90–Sn251": 2.27, "O185–Sn251": 2.02, "Sn251–F252": 2.02}, "broken_bonds_angstrom": {"In34–O86": 2.83}}]}, "charge 0": {"HSE06": [{"eV_higher": 0.14, "net_spin_moment_mu_B": 0, "new_bonds_angstrom": {"In3–F252": 2.21, "In31–F252": 2.12, "O56–Sn251": 2.0, "O60–Sn251": 1.99, "O84–Sn251": 2.0, "O174–Sn251": 2.04, "O185–Sn251": 1.99}}], "r²SCAN": [{"eV_higher": 0.05, "net_spin_moment_mu_B": 0, "new_bonds_angstrom": {"In1–F252": 2.36, "O56–Sn251": 2.03, "O60–Sn251": 2.02, "O84–Sn251": 2.01, "O174–Sn251": 2.14, "O185–Sn251": 2.02, "Sn251–F252": 2.04}, "broken_bonds_angstrom": {"In1–O115": 2.64, "In24–O174": 2.96, "O129–Hf147": 3.01}}, {"eV_higher": 0.1, "net_spin_moment_mu_B": 0, "new_bonds_angstrom": {"In3–F252": 2.28, "In31–F252": 2.18, "O56–Sn251": 2.02, "O60–Sn251": 2.04, "O84–Sn251": 2.0, "O174–Sn251": 2.13, "O185–Sn251": 2.0, "Sn251–F252": 2.34}, "broken_bonds_angstrom": {"In3–O185": 2.7}}, {"eV_higher": 0.19, "net_spin_moment_mu_B": 0, "new_bonds_angstrom": {"In3–F252": 2.24, "In31–F252": 2.17, "O56–Sn251": 2.03, "O60–Sn251": 2.11, "O84–Sn251": 2.01, "O90–Sn251": 2.16, "Hf139–O250": 2.34, "O185–Sn251": 2.03, "Sn251–F252": 2.27}, "broken_bonds_angstrom": {"In3–O185": 2.64, "Hf139–O224": 2.92}}, {"eV_higher": 0.46, "net_spin_moment_mu_B": 0, "new_bonds_angstrom": {"O56–Sn251": 2.08, "O60–Sn251": 2.04, "O84–Sn251": 2.03, "O90–Sn251": 2.33, "O185–Sn251": 2.01, "Sn251–F252": 2.01}}]}}, "run_times": ["r²SCAN relaxation in our DFT code, 49 runs (250 to 251 atoms): 114 to 2,385 s each on 16 vCPUs (AMD EPYC, Intel Xeon).", "search of the defect's forms with the learned potential PET-MAD, 6 runs (250 to 251 atoms): 257 to 754 s each on 16 vCPUs (AMD EPYC, Intel Xeon).", "r²SCAN single point with a search for lower states in our DFT code, 5 runs (250 to 251 atoms): 163 to 282 s each on 32 vCPUs (AMD EPYC).", "r²SCAN rough single points on the proposed forms in our DFT code, 15 runs (250 to 251 atoms): 161 to 348 s each on 16 vCPUs (AMD EPYC, Intel Xeon).", "relaxations with a learned potential, and not DFT, 14 runs (250 to 251 atoms): 7 to 21 s each on one shared H100.", "HSE06 relaxation in our DFT code, 4 runs (250 to 251 atoms): 23 to 29 s each on one H200.", "HSE06 single point with a search for lower states in our DFT code, 3 runs (250 to 251 atoms): 55 to 59 s each on one H200.", "HSE06 relaxation in our DFT code (250 atoms): 662 s on 32 vCPUs (AMD EPYC 9755).", "HSE06 relaxation in our DFT code, 8 runs (250 to 251 atoms): 24 to 104 s each on one H100.", "HSE06 single point with a search for lower states in our DFT code, 5 runs (250 to 251 atoms): 59 to 70 s each on one H100.", "HISS single point with a search for lower states in our DFT code, 4 runs (250 to 251 atoms): 82 to 109 s each on one H100.", "HISS single point with a search for lower states in our DFT code (250 atoms): 83 s on one H200.", "TASK single point with a search for lower states in our DFT code, 4 runs (250 to 251 atoms): 18 to 23 s each on one H100.", "TASK single point with a search for lower states in our DFT code (250 atoms): 154 s on 32 vCPUs (AMD EPYC).", "r²SCAN single point with a search for lower states in our DFT code, 3 runs (251 atoms): 18 to 22 s each on one H100.", "r²SCAN relaxation in our DFT code, 3 runs (250 to 251 atoms): 21 to 30 s each on one H100."]}